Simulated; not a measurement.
{"material": "amorphous SiO₂/largely crystalline HfO₂ with an oxide layer of 75% Zr and 25% Lu", "family": "dipole layers between amorphous silica and largely crystalline hafnia", "design": {"dopant": "Zr", "codopant": "Lu", "share": 25}, "added_cations_1e14_per_cm2": {"Lu": 1.81, "Zr": 5.44}, "method": "Learned potentials made this structure. NEP89 quenched the two films, and PET-MAD relaxed them, and then, with every mass set to 25 u, melted the middle of the stack at 5000 K, held it at 3200 K for 4.5 ps, cooled it to 1400 K in 9 ps and then to 100 K, and relaxed it. r²SCAN at 500 eV (PAW, Γ point, dipole correction) then relaxed it for up to 12 steps, towards 0.12 eV/Å. Atoms tagged 0 stayed where the potentials put them, and those tagged 2 moved as one body. The undoped stacks' and crystalline oxides' values were calculated beforehand in the DFT code, with the same PAW files. A threshold shift is the vacuum step of a blank, which is the same stack with a layer of HfO₂, less this stack's.", "check_against_measurements": "This method missed its check: for six elements, differences between mean shifts were 0.32 V off, where 0.25 was allowed and predicting no change gives 0.44. That supports a large change's direction, and not its size. The other quantities are unchecked. No measured shift was compared for Lu. No measured shift was compared for Zr.", "limits": "There is no silicon channel, gate metal or fixed charge, and the layer was put at the interface by hand. The potentials have no explicit long-range electrostatics. PET-MAD's energies favour large dipoles more than r²SCAN's do, so it probably exaggerates differences between layers. The slab's free faces can set its gap. The melt's height is fixed by an assumed volume for each oxide, which the added thickness mostly repeats.", "note": "This is one small glass. Its step scatters from glass to glass by 0.6 to 1.2 V, depending on the layer, so only the mean of many is a prediction. A state's shares are as the DFT code divides it among the atoms, and another division would give other shares.", "zero_of_the_shifts": "The blank only adds HfO₂ to HfO₂, which should shift nothing, yet its vacuum step lies 0.26 ± 0.05 V from that of the stack with no layer, for an unknown cause. So the zero of these shifts is unsure by about that much, and those from the blank were mostly more negative than the measured ones. This layer's mean shift is negative from the blank and positive from the stack with no layer, so the calculation doesn't show which way it moves a threshold.", "threshold_shift_of_all_cells_V": {"mean": -0.093, "standard_error": 0.061, "cells": 127, "mean_from_the_stack_with_no_layer": 0.165}, "r2SCAN": {"vacuum_step_hafnia_less_silica_eV": -1.01, "slab_gap_eV": 3.69, "highest_filled_state_shares": {"Si": 0.0, "O": 0.96, "Hf": 0.04, "Lu": 0.0, "Zr": 0.0}, "lowest_empty_state_shares": {"Si": 0.01, "O": 0.39, "Hf": 0.34, "Lu": 0.06, "Zr": 0.2}, "threshold_shift_V": -0.591, "largest_force_left_eV_per_angstrom": 0.102, "dopants": {"Lu": {"effective_coordination_number": 5.96, "oxygen_bond_angstrom": 2.221, "share_of_its_oxygens_on_Si": 0.08, "share_of_its_oxygens_on_Hf": 1.0}, "Zr": {"effective_coordination_number": 5.33, "oxygen_bond_angstrom": 2.072, "share_of_its_oxygens_on_Si": 0.24, "share_of_its_oxygens_on_Hf": 0.79}}, "Si_O_Si_bridges": 42, "oxygens_on_one_Si": 12, "O_O_bonds": 0}, "structure_from_the_learned_potentials": {"cell_angstrom": [10.5, 10.5, 29.0], "elements": "Si Si Si Si O Si O O O O O O O O Si O Si O O O O Si Si O Si O Si Si O Si O Si O O Si O O Si Si O Si O O O Si O Si O O O O O O O O Si O O O Si O O O O O O Si O O O Si O O O O Hf Hf Hf O O Hf O Hf O Hf O O Hf O O Hf Hf O O Hf Hf O O Hf Hf O O O O Hf O O Hf O Hf O O Hf O O O O O O O Hf O O O O Hf Hf O O O O O Hf Hf O O O O O O O O Hf Hf O O O O O Lu Zr O O O O O Zr O O Zr Zr O O Zr Lu O Zr", "tags": "10110101010010101001100110010000001010010001110011011111001011010101111012222222211112211112212111111122111221212121221211121121221112221212222211111111111111111111111", "positions_angstrom": [[7.081, 10.352, 10.469], [0.029, 0.477, 6.25], [3.626, 1.352, 14.198], [1.353, 1.017, 9.875], [0.359, 4.674, 5.61], [7.046, 2.824, 10.98], [9.82, 3.483, 7.633], [0.791, 0.442, 19.99], [0.684, 6.24, 7.82], [6.681, 9.251, 11.578], [0.181, 1.954, 5.598], [3.672, 9.9, 7.902], [10.144, 7.401, 10.225], [10.15, 7.222, 5.622], [4.465, 3.879, 9.572], [7.643, 7.976, 5.699], [10.318, 6.135, 9.186], [6.54, 6.491, 7.498], [8.519, 3.264, 5.33], [5.925, 10.454, 9.322], [2.215, 8.866, 12.526], [5.299, 6.483, 8.509], [2.772, 0.63, 7.3], [2.953, 3.785, 10.206], [6.828, 7.877, 12.415], [7.267, 3.893, 7.552], [9.726, 9.904, 8.771], [1.33, 3.712, 10.558], [4.418, 3.445, 8.001], [9.18, 8.419, 6.126], [9.658, 9.838, 5.45], [4.358, 3.107, 6.431], [4.987, 6.878, 5.419], [2.139, 1.494, 8.528], [7.049, 3.849, 13.952], [1.559, 10.446, 6.458], [7.324, 8.204, 13.934], [0.732, 6.16, 6.19], [6.57, 6.749, 5.909], [5.204, 7.979, 9.098], [3.713, 6.039, 6.082], [9.44, 8.628, 7.745], [3.912, 6.239, 7.686], [3.348, 2.699, 13.379], [4.623, 9.477, 9.184], [0.168, 6.24, 15.722], [8.556, 4.02, 8.507], [9.779, 0.637, 7.694], [4.019, 0.2, 13.096], [0.015, 6.398, 12.675], [2.232, 6.563, 5.689], [0.526, 2.383, 10.049], [5.207, 5.352, 9.66], [8.009, 6.997, 11.715], [8.153, 3.27, 9.88], [9.591, 7.37, 11.78], [7.074, 5.351, 5.259], [8.817, 5.601, 8.83], [7.279, 10.11, 15.516], [9.993, 3.36, 6.021], [0.633, 5.021, 9.991], [2.178, 0.786, 11.255], [3.708, 4.437, 5.734], [0.588, 10.097, 9.619], [3.584, 1.677, 6.342], [0.966, 3.618, 12.106], [7.146, 3.866, 5.927], [5.508, 2.992, 10.461], [3.864, 9.528, 10.605], [8.489, 9.977, 9.788], [3.076, 10.082, 11.891], [5.812, 2.971, 5.697], [3.945, 2.59, 19.572], [0.766, 6.668, 23.688], [7.77, 6.668, 23.681], [4.269, 0.049, 22.211], [6.019, 2.714, 23.311], [7.769, 0.051, 22.212], [6.019, 4.184, 21.918], [9.521, 6.713, 21.726], [9.518, 2.713, 23.318], [10.088, 9.774, 17.784], [3.747, 9.896, 18.386], [2.03, 3.822, 18.337], [1.888, 3.91, 13.731], [6.02, 6.712, 21.725], [9.52, 4.185, 21.927], [9.048, 9.339, 14.53], [7.387, 2.465, 14.83], [2.858, 7.323, 14.98], [3.61, 7.28, 16.805], [7.77, 5.299, 22.208], [7.765, 3.861, 23.738], [2.143, 9.058, 17.16], [0.769, 5.301, 22.214], [8.699, 5.848, 16.371], [3.439, 7.948, 19.072], [6.007, 3.396, 18.298], [1.146, 4.68, 16.709], [1.95, 2.107, 19.654], [1.8, 6.475, 17.645], [2.573, 1.051, 17.918], [2.516, 1.465, 21.728], [2.518, 9.437, 21.927], [9.526, 0.971, 19.006], [4.227, 5.554, 17.775], [10.344, 2.835, 19.561], [0.767, 0.051, 22.214], [6.021, 1.462, 21.728], [5.785, 1.64, 19.661], [2.515, 6.716, 21.73], [0.864, 5.469, 20.122], [4.269, 5.3, 22.21], [4.447, 0.084, 20.112], [4.271, 6.666, 23.684], [5.186, 6.736, 15.544], [9.518, 9.436, 21.922], [4.27, 3.859, 23.736], [8.778, 7.912, 16.064], [6.02, 9.434, 21.921], [1.104, 0.215, 16.369], [7.705, 0.694, 19.872], [7.006, 6.303, 17.436], [0.768, 1.419, 23.689], [0.382, 3.576, 15.078], [9.662, 4.737, 19.414], [2.519, 2.713, 23.314], [8.13, 1.692, 17.361], [7.767, 9.11, 23.739], [0.766, 9.111, 23.739], [5.354, 0.776, 17.875], [2.555, 5.704, 13.16], [2.718, 6.175, 19.551], [2.518, 7.964, 23.315], [4.27, 9.108, 23.738], [0.769, 3.862, 23.741], [9.68, 6.516, 18.228], [7.769, 1.419, 23.688], [4.871, 8.871, 17.052], [4.268, 1.417, 23.683], [2.519, 4.186, 21.925], [9.518, 1.464, 21.732], [6.019, 7.962, 23.311], [9.518, 7.963, 23.312], [0.189, 1.77, 17.248], [5.424, 7.094, 12.525], [0.473, 8.871, 15.202], [7.783, 5.02, 19.995], [7.242, 1.243, 11.268], [3.918, 3.221, 17.394], [1.326, 7.566, 13.68], [4.38, 5.327, 20.172], [2.273, 0.89, 14.966], [2.815, 4.315, 15.727], [8.088, 4.82, 14.78], [7.372, 3.588, 12.385], [6.495, 1.192, 16.244], [5.552, 4.4, 14.066], [9.535, 4.197, 17.304], [0.23, 7.922, 17.197], [6.028, 5.273, 18.924], [9.822, 0.675, 15.02], [4.678, 1.705, 15.414], [9.348, 2.468, 15.857], [6.597, 8.129, 16.086], [9.76, 8.759, 12.71], [4.437, 6.05, 13.858]]}, "structure_after_r2SCAN": {"cell_angstrom": [10.5, 10.5, 29.0], "elements": "Si Si Si Si O Si O O O O O O O O Si O Si O O O O Si Si O Si O Si Si O Si O Si O O Si O O Si Si O Si O O O Si O Si O O O O O O O O Si O O O Si O O O O O O Si O O O Si O O O O Hf Hf Hf O O Hf O Hf O Hf O O Hf O O Hf Hf O O Hf Hf O O Hf Hf O O O O Hf O O Hf O Hf O O Hf O O O O O O O Hf O O O O Hf Hf O O O O O Hf Hf O O O O O O O O Hf Hf O O O O O Lu Zr O O O O O Zr O O Zr Zr O O Zr Lu O Zr", "tags": "10110101010010101001100110010000001010010001110011011111001011010101111012222222211112211112212111111122111221212121221211121121221112221212222211111111111111111111111", "positions_angstrom": [[7.08, 10.398, 10.456], [0.029, 0.477, 6.25], [4.084, 1.493, 13.877], [1.356, 1.028, 9.881], [0.359, 4.674, 5.61], [7.064, 2.865, 10.971], [9.82, 3.483, 7.633], [1.256, 0.893, 19.797], [0.684, 6.24, 7.82], [6.66, 9.262, 11.511], [0.181, 1.954, 5.598], [3.672, 9.9, 7.902], [10.223, 7.446, 10.144], [10.15, 7.222, 5.622], [4.486, 3.892, 9.559], [7.643, 7.976, 5.699], [10.328, 6.124, 9.183], [6.54, 6.491, 7.498], [8.519, 3.264, 5.33], [5.932, 10.501, 9.3], [2.343, 8.829, 12.49], [5.299, 6.483, 8.509], [2.772, 0.63, 7.3], [2.972, 3.814, 10.168], [6.988, 7.976, 12.434], [7.267, 3.893, 7.552], [9.726, 9.904, 8.771], [1.372, 3.73, 10.581], [4.418, 3.445, 8.001], [9.18, 8.419, 6.126], [9.658, 9.838, 5.45], [4.358, 3.107, 6.431], [4.987, 6.878, 5.419], [2.139, 1.494, 8.528], [7.419, 3.982, 13.917], [1.559, 10.446, 6.458], [7.579, 8.515, 13.857], [0.732, 6.16, 6.19], [6.57, 6.749, 5.909], [5.248, 7.996, 9.05], [3.713, 6.039, 6.082], [9.44, 8.628, 7.745], [3.912, 6.239, 7.686], [4.061, 2.867, 13.04], [4.662, 9.485, 9.141], [0.596, 6.557, 15.477], [8.556, 4.02, 8.507], [9.779, 0.637, 7.694], [4.137, 0.178, 12.934], [0.161, 6.497, 12.594], [2.232, 6.563, 5.689], [0.548, 2.399, 10.103], [5.216, 5.365, 9.662], [8.175, 7.11, 11.733], [8.186, 3.252, 9.87], [9.75, 7.498, 11.718], [7.074, 5.351, 5.259], [8.817, 5.601, 8.83], [7.888, 10.352, 15.55], [9.993, 3.36, 6.021], [0.606, 5.014, 10.038], [2.194, 0.774, 11.251], [3.708, 4.437, 5.734], [0.586, 10.114, 9.618], [3.584, 1.677, 6.342], [1.191, 3.607, 12.165], [7.146, 3.866, 5.927], [5.542, 3.009, 10.425], [3.857, 9.499, 10.52], [8.494, 10.021, 9.785], [3.12, 10.057, 11.814], [5.812, 2.971, 5.697], [4.36, 3.036, 19.473], [1.219, 7.13, 23.508], [8.222, 7.129, 23.501], [4.722, 0.51, 22.031], [6.471, 3.175, 23.131], [8.222, 0.512, 22.032], [6.471, 4.646, 21.738], [9.974, 7.174, 21.546], [9.971, 3.175, 23.138], [10.546, 10.153, 17.609], [4.168, 10.416, 18.197], [2.488, 4.246, 18.121], [2.393, 3.771, 13.627], [6.473, 7.173, 21.546], [9.972, 4.646, 21.747], [9.46, 9.659, 14.341], [7.827, 2.542, 14.611], [3.1, 7.292, 14.975], [4.003, 7.819, 16.673], [8.222, 5.76, 22.028], [8.218, 4.323, 23.558], [2.639, 9.562, 16.83], [1.222, 5.762, 22.034], [9.165, 6.139, 16.167], [3.762, 8.503, 18.898], [6.428, 3.901, 18.266], [1.746, 5.1, 16.457], [2.369, 2.583, 19.502], [2.18, 6.947, 17.492], [3.004, 1.562, 17.716], [2.968, 1.926, 21.549], [2.97, 9.898, 21.747], [9.984, 1.396, 18.801], [4.617, 6.162, 17.676], [10.783, 3.264, 19.363], [1.22, 0.513, 22.034], [6.473, 1.923, 21.548], [6.258, 2.122, 19.511], [2.968, 7.177, 21.55], [1.321, 5.905, 19.932], [4.722, 5.761, 22.03], [4.941, 0.536, 19.913], [4.723, 7.127, 23.504], [5.484, 7.248, 15.382], [9.97, 9.897, 21.742], [4.722, 4.32, 23.557], [9.232, 8.184, 15.828], [6.472, 9.895, 21.742], [1.497, 0.643, 16.081], [8.138, 1.133, 19.669], [7.448, 6.582, 17.172], [1.221, 1.88, 23.509], [0.921, 3.855, 15.026], [10.127, 5.19, 19.208], [2.971, 3.174, 23.134], [8.523, 2.147, 17.18], [8.22, 9.571, 23.559], [1.218, 9.572, 23.559], [5.661, 1.453, 17.665], [2.829, 5.681, 13.133], [3.153, 6.682, 19.373], [2.97, 8.425, 23.135], [4.722, 9.57, 23.558], [1.222, 4.323, 23.561], [10.058, 6.922, 17.991], [8.222, 1.88, 23.508], [5.393, 9.379, 16.97], [4.721, 1.878, 23.503], [2.972, 4.647, 21.745], [9.971, 1.926, 21.552], [6.472, 8.423, 23.131], [9.97, 8.424, 23.132], [0.566, 2.097, 17.064], [5.679, 7.05, 12.626], [0.87, 9.207, 15.005], [8.249, 5.508, 19.814], [7.241, 1.282, 11.287], [4.398, 3.494, 17.318], [1.566, 7.457, 13.646], [4.805, 5.803, 20.007], [2.618, 1.571, 14.658], [3.426, 4.508, 15.533], [8.657, 4.812, 14.673], [7.398, 3.737, 12.317], [6.928, 1.401, 16.067], [6.039, 4.59, 14.436], [10.09, 4.599, 17.134], [0.626, 8.335, 16.989], [6.466, 5.77, 18.808], [10.266, 1.035, 14.82], [5.207, 1.517, 15.023], [9.736, 2.865, 15.673], [7.036, 8.429, 15.987], [9.952, 8.93, 12.533], [4.688, 6.062, 14.014]]}, "run_times": ["melt and quench of 2 cells with the learned potential PET-MAD, 64 runs (167 atoms): 2,313 to 8,141 s each on 4 vCPUs (AMD EPYC, Intel Xeon).", "r²SCAN relaxation, 128 runs (167 atoms): 123 to 738 s each on 16 vCPUs (AMD EPYC, Intel Xeon).", "HSE06 single point, 4 runs (167 atoms): 659 to 696 s each on 16 vCPUs (AMD EPYC)."]}